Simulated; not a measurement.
{"series": "On fluorinated monoclinic HfO₂(-111), with 18.3 F per nm², AlCl(CH₃)₂ hands one CH₃ after another to one Hf atom", "what_changes": "the number that the atom has already", "about": "These values are gathered from the members' own records, and the series may have further members that aren't given here. A pair of members is compared in the methods that have both. The methods disagree on it if two put it in opposite orders, each by more than any stated margin, and it's otherwise too close to tell if one is within that margin. Signs are counted likewise. A percentage is null where the mean size is within the margin. Agreement between methods doesn't show that they're right.", "quantities": [{"quantity": "the barrier from the lowest earlier minimum on the surface to the saddle, in eV", "methods_and_checks": ["A model of a step in thermal atomic layer etching. Materials and reagents are varied systematically, so this pair needn't be a known or workable etch. A star marks what is bound to the surface. Each gas is the one written molecule, though some would condense or form dimers, as those of Al and Ga do strongly. Plane-wave PAW DFT on slabs in the DFT code, with no zero-point terms. A learned potential proposed the structures, r²SCAN+rVV10 converged them, and any other method is a single point on those. This sort missed our check against the temperatures at which chlorosilanes begin to exchange Cl for F on fluoride powders, which tests only an order. Over 14 cases, the path's highest point over the free reagent in r²SCAN+rVV10 put 16 of 22 like pairs (73%) in the measured order, where the mark was 75% and chance gives 50%. No other reagent or sort of surface was tested. Si(CH₃)₄, which doesn't react, lay above SiCl₄ on 5 of the 5 fluorides that have both values, where the mark was 5 of 6. No single step's measured barrier was found. RPBE has no dispersion term, so can put a state that dispersion binds, as it does a large adsorbed molecule, far too high. The methods' agreement is therefore also counted without it. A search with twice the effort and another seed led DFT to a highest saddle or a product over 0.1 eV lower in 8 of 28 repeated cases (by up to 1.19 eV), and to another sort of outcome in 3. On bare oxides alone, it found a lower one in 4 of 7. "], "members": [{"member": "0", "note": "F* + AlCl(CH₃)₂ → CH₃* + AlFCl(CH₃). Al goes to a bridging F that isn't bonded to that Hf atom. The path starts after a move of one of the surface's F, whose barrier is unknown. In r²SCAN+rVV10 this path's own products lie 0.8 eV above the saddle. No path was converged up to one of its minima, so a higher saddle may lie there. It's on the prepared surface, which can rebuild to a lower form. Its own record lists a doubt. It counts from the gas bound at another site.", "r²SCAN+rVV10": 1.07, "HSE06-D3(BJ)": 1.1, "rev-vdW-DF2": 1.1, "RPBE": 1.18, "ωB97M-V": 1.07}, {"member": "1", "note": "F* + AlCl(CH₃)₂ → CH₃* + AlFCl(CH₃). Al goes to a bridging F that isn't bonded to that Hf atom. The path also pulls the metal atom from its site. The Al–F bond is already made at the path's start, and its forming may have a barrier. In r²SCAN+rVV10 this path's own products lie 1.4 eV above the saddle. No path was converged up to one of its minima, so a higher saddle may lie there. Its own record lists a doubt. It counts from the gas bound at another site.", "r²SCAN+rVV10": 1.44, "HSE06-D3(BJ)": 1.4, "rev-vdW-DF2": 1.19, "RPBE": 0.46, "ωB97M-V": 1.54}, {"member": "2", "note": "F* + AlCl(CH₃)₂ → CH₃* + AlFCl(CH₃). Al goes to a bridging F that isn't bonded to that Hf atom. The path also pulls the metal atom from its site. The Al–F bond is already made at the path's start, and its forming may have a barrier. In r²SCAN+rVV10 this path's own products lie 1.2 eV above the saddle. No path was converged up to one of its minima, so a higher saddle may lie there. The forms with several ligands are from one search alone. Its own record lists a doubt. It counts from the gas bound at another site.", "r²SCAN+rVV10": 1.46, "HSE06-D3(BJ)": 1.35, "rev-vdW-DF2": 1.16, "RPBE": 0.18, "ωB97M-V": 1.53}], "agreement": {"margin": 0.03, "all methods but RPBE": {"on_each_member's_sign": {"agree": 3, "disagree": 0}, "on_each_pair's_order": {"agree": 2, "disagree": 0, "too_close_to_tell": 1}}, "all methods": {"on_each_member's_sign": {"agree": 3, "disagree": 0}, "on_each_pair's_order": {"agree": 0, "disagree": 2, "too_close_to_tell": 1}}, "HSE06-D3(BJ) against r²SCAN+rVV10": {"on_each_member's_sign": {"agree": 3, "disagree": 0}, "on_each_pair's_order": {"agree": 2, "disagree": 0, "too_close_to_tell": 1}, "mean_difference": -0.04, "mean_absolute_difference_as_percent_of_the_mean_size": 4.5, "mean_absolute_difference_in_changes_between_members_as_percent_of_their_mean_size": 35.9}, "rev-vdW-DF2 against r²SCAN+rVV10": {"on_each_member's_sign": {"agree": 3, "disagree": 0}, "on_each_pair's_order": {"agree": 2, "disagree": 0, "too_close_to_tell": 1}, "mean_difference": -0.173, "mean_absolute_difference_as_percent_of_the_mean_size": 14.6, "mean_absolute_difference_in_changes_between_members_as_percent_of_their_mean_size": 84.6}, "ωB97M-V against r²SCAN+rVV10": {"on_each_member's_sign": {"agree": 3, "disagree": 0}, "on_each_pair's_order": {"agree": 2, "disagree": 0, "too_close_to_tell": 1}, "mean_difference": 0.0567, "mean_absolute_difference_as_percent_of_the_mean_size": 4.3, "mean_absolute_difference_in_changes_between_members_as_percent_of_their_mean_size": 25.6}, "RPBE against r²SCAN+rVV10": {"on_each_member's_sign": {"agree": 3, "disagree": 0}, "on_each_pair's_order": {"agree": 0, "disagree": 2, "too_close_to_tell": 1}, "mean_difference": -0.717, "mean_absolute_difference_as_percent_of_the_mean_size": 59.7, "mean_absolute_difference_in_changes_between_members_as_percent_of_their_mean_size": 356.4}}}, {"quantity": "the largest rise on the whole way from the reactants to the products, any desorption included, in eV", "methods_and_checks": ["A model of a step in thermal atomic layer etching. Materials and reagents are varied systematically, so this pair needn't be a known or workable etch. A star marks what is bound to the surface. Each gas is the one written molecule, though some would condense or form dimers, as those of Al and Ga do strongly. Plane-wave PAW DFT on slabs in the DFT code, with no zero-point terms. A learned potential proposed the structures, r²SCAN+rVV10 converged them, and any other method is a single point on those. This sort missed our check against the temperatures at which chlorosilanes begin to exchange Cl for F on fluoride powders, which tests only an order. Over 14 cases, the path's highest point over the free reagent in r²SCAN+rVV10 put 16 of 22 like pairs (73%) in the measured order, where the mark was 75% and chance gives 50%. No other reagent or sort of surface was tested. Si(CH₃)₄, which doesn't react, lay above SiCl₄ on 5 of the 5 fluorides that have both values, where the mark was 5 of 6. No single step's measured barrier was found. RPBE has no dispersion term, so can put a state that dispersion binds, as it does a large adsorbed molecule, far too high. The methods' agreement is therefore also counted without it. A search with twice the effort and another seed led DFT to a highest saddle or a product over 0.1 eV lower in 8 of 28 repeated cases (by up to 1.19 eV), and to another sort of outcome in 3. On bare oxides alone, it found a lower one in 4 of 7. "], "members": [{"member": "0", "note": "F* + AlCl(CH₃)₂ → CH₃* + AlFCl(CH₃). Al goes to a bridging F that isn't bonded to that Hf atom. The path starts after a move of one of the surface's F, whose barrier is unknown. In r²SCAN+rVV10 this path's own products lie 0.8 eV above the saddle. No path was converged up to one of its minima, so a higher saddle may lie there. It's on the prepared surface, which can rebuild to a lower form. In r²SCAN+rVV10 it is the leaving molecule's desorption (with any later settling of the surface), after the exchange, from the most strongly bound state that a separate search found, into which no path was calculated. Along the path alone it's 1.87 eV. Its own record lists a doubt.", "r²SCAN+rVV10": 1.97, "HSE06-D3(BJ)": 2.17, "rev-vdW-DF2": 1.9, "RPBE": 1.9, "ωB97M-V": 1.91}, {"member": "1", "note": "F* + AlCl(CH₃)₂ → CH₃* + AlFCl(CH₃). Al goes to a bridging F that isn't bonded to that Hf atom. The path also pulls the metal atom from its site. The Al–F bond is already made at the path's start, and its forming may have a barrier. In r²SCAN+rVV10 this path's own products lie 1.4 eV above the saddle. No path was converged up to one of its minima, so a higher saddle may lie there. Its path ends far above the lowest product."}, {"member": "2", "note": "F* + AlCl(CH₃)₂ → CH₃* + AlFCl(CH₃). Al goes to a bridging F that isn't bonded to that Hf atom. The path also pulls the metal atom from its site. The Al–F bond is already made at the path's start, and its forming may have a barrier. In r²SCAN+rVV10 this path's own products lie 1.2 eV above the saddle. No path was converged up to one of its minima, so a higher saddle may lie there. It runs up to this path's own products, which may lie far above their lowest form. The forms with several ligands are from one search alone. Its own record lists a doubt. It counts from the gas bound at another site.", "r²SCAN+rVV10": 2.62, "HSE06-D3(BJ)": 2.41, "rev-vdW-DF2": 1.89, "RPBE": 0.71, "ωB97M-V": 2.65}], "agreement": {"margin": 0.03, "all methods but RPBE": {"on_each_member's_sign": {"agree": 2, "disagree": 0}, "on_each_pair's_order": {"agree": 0, "disagree": 0, "too_close_to_tell": 1}}, "all methods": {"on_each_member's_sign": {"agree": 2, "disagree": 0}, "on_each_pair's_order": {"agree": 0, "disagree": 1}}, "HSE06-D3(BJ) against r²SCAN+rVV10": {"on_each_member's_sign": {"agree": 2, "disagree": 0}, "on_each_pair's_order": {"agree": 1, "disagree": 0}, "mean_difference": -0.005, "mean_absolute_difference_as_percent_of_the_mean_size": 8.9, "mean_absolute_difference_in_changes_between_members_as_percent_of_their_mean_size": 63.1}, "rev-vdW-DF2 against r²SCAN+rVV10": {"on_each_member's_sign": {"agree": 2, "disagree": 0}, "on_each_pair's_order": {"agree": 0, "disagree": 0, "too_close_to_tell": 1}, "mean_difference": -0.4, "mean_absolute_difference_as_percent_of_the_mean_size": 17.4, "mean_absolute_difference_in_changes_between_members_as_percent_of_their_mean_size": 101.5}, "ωB97M-V against r²SCAN+rVV10": {"on_each_member's_sign": {"agree": 2, "disagree": 0}, "on_each_pair's_order": {"agree": 1, "disagree": 0}, "mean_difference": -0.015, "mean_absolute_difference_as_percent_of_the_mean_size": 2.0, "mean_absolute_difference_in_changes_between_members_as_percent_of_their_mean_size": 13.8}, "RPBE against r²SCAN+rVV10": {"on_each_member's_sign": {"agree": 2, "disagree": 0}, "on_each_pair's_order": {"agree": 0, "disagree": 1}, "mean_difference": -0.99, "mean_absolute_difference_as_percent_of_the_mean_size": 43.1, "mean_absolute_difference_in_changes_between_members_as_percent_of_their_mean_size": 283.1}}}, {"quantity": "the saddle's energy from the gas, in eV", "methods_and_checks": ["A model of a step in thermal atomic layer etching. Materials and reagents are varied systematically, so this pair needn't be a known or workable etch. A star marks what is bound to the surface. Each gas is the one written molecule, though some would condense or form dimers, as those of Al and Ga do strongly. Plane-wave PAW DFT on slabs in the DFT code, with no zero-point terms. A learned potential proposed the structures, r²SCAN+rVV10 converged them, and any other method is a single point on those. This sort missed our check against the temperatures at which chlorosilanes begin to exchange Cl for F on fluoride powders, which tests only an order. Over 14 cases, the path's highest point over the free reagent in r²SCAN+rVV10 put 16 of 22 like pairs (73%) in the measured order, where the mark was 75% and chance gives 50%. No other reagent or sort of surface was tested. Si(CH₃)₄, which doesn't react, lay above SiCl₄ on 5 of the 5 fluorides that have both values, where the mark was 5 of 6. No single step's measured barrier was found. RPBE has no dispersion term, so can put a state that dispersion binds, as it does a large adsorbed molecule, far too high. The methods' agreement is therefore also counted without it. A search with twice the effort and another seed led DFT to a highest saddle or a product over 0.1 eV lower in 8 of 28 repeated cases (by up to 1.19 eV), and to another sort of outcome in 3. On bare oxides alone, it found a lower one in 4 of 7. "], "members": [{"member": "0", "note": "F* + AlCl(CH₃)₂ → CH₃* + AlFCl(CH₃). Al goes to a bridging F that isn't bonded to that Hf atom. The path starts after a move of one of the surface's F, whose barrier is unknown. In r²SCAN+rVV10 this path's own products lie 0.8 eV above the saddle. No path was converged up to one of its minima, so a higher saddle may lie there. It's on the prepared surface, which can rebuild to a lower form. Its own record lists a doubt.", "r²SCAN+rVV10": -0.4, "HSE06-D3(BJ)": -0.48, "rev-vdW-DF2": -0.06, "RPBE": 1.19, "ωB97M-V": -0.43}, {"member": "1", "note": "F* + AlCl(CH₃)₂ → CH₃* + AlFCl(CH₃). Al goes to a bridging F that isn't bonded to that Hf atom. The path also pulls the metal atom from its site. The Al–F bond is already made at the path's start, and its forming may have a barrier. In r²SCAN+rVV10 this path's own products lie 1.4 eV above the saddle. No path was converged up to one of its minima, so a higher saddle may lie there. Its own record lists a doubt.", "r²SCAN+rVV10": -0.08, "HSE06-D3(BJ)": -0.26, "rev-vdW-DF2": -0.04, "RPBE": 0.43, "ωB97M-V": -0.01}, {"member": "2", "note": "F* + AlCl(CH₃)₂ → CH₃* + AlFCl(CH₃). Al goes to a bridging F that isn't bonded to that Hf atom. The path also pulls the metal atom from its site. The Al–F bond is already made at the path's start, and its forming may have a barrier. In r²SCAN+rVV10 this path's own products lie 1.2 eV above the saddle. No path was converged up to one of its minima, so a higher saddle may lie there. The forms with several ligands are from one search alone. Its own record lists a doubt.", "r²SCAN+rVV10": 0.04, "HSE06-D3(BJ)": -0.14, "rev-vdW-DF2": 0.04, "RPBE": 0.24, "ωB97M-V": 0.04}], "agreement": {"margin": 0.03, "all methods but RPBE": {"on_each_member's_sign": {"agree": 1, "disagree": 1, "too_close_to_tell": 1}, "on_each_pair's_order": {"agree": 2, "disagree": 0, "too_close_to_tell": 1}}, "all methods": {"on_each_member's_sign": {"agree": 0, "disagree": 3}, "on_each_pair's_order": {"agree": 0, "disagree": 3}}, "HSE06-D3(BJ) against r²SCAN+rVV10": {"on_each_member's_sign": {"agree": 2, "disagree": 1}, "on_each_pair's_order": {"agree": 3, "disagree": 0}, "mean_difference": -0.147, "mean_absolute_difference_as_percent_of_the_mean_size": 84.6, "mean_absolute_difference_in_changes_between_members_as_percent_of_their_mean_size": 22.7}, "rev-vdW-DF2 against r²SCAN+rVV10": {"on_each_member's_sign": {"agree": 3, "disagree": 0}, "on_each_pair's_order": {"agree": 2, "disagree": 0, "too_close_to_tell": 1}, "mean_difference": 0.127, "mean_absolute_difference_as_percent_of_the_mean_size": 73.1, "mean_absolute_difference_in_changes_between_members_as_percent_of_their_mean_size": 77.3}, "ωB97M-V against r²SCAN+rVV10": {"on_each_member's_sign": {"agree": 2, "disagree": 0, "too_close_to_tell": 1}, "on_each_pair's_order": {"agree": 3, "disagree": 0}, "mean_difference": 0.0133, "mean_absolute_difference_as_percent_of_the_mean_size": 19.2, "mean_absolute_difference_in_changes_between_members_as_percent_of_their_mean_size": 22.7}, "RPBE against r²SCAN+rVV10": {"on_each_member's_sign": {"agree": 1, "disagree": 2}, "on_each_pair's_order": {"agree": 0, "disagree": 3}, "mean_difference": 0.767, "mean_absolute_difference_as_percent_of_the_mean_size": 442.3, "mean_absolute_difference_in_changes_between_members_as_percent_of_their_mean_size": 315.9}}}, {"quantity": "the adsorption energy, in eV", "methods_and_checks": ["A model of a step in thermal atomic layer etching. Materials and reagents are varied systematically, so this pair needn't be a known or workable etch. A star marks what is bound to the surface. Each gas is the one written molecule, though some would condense or form dimers, as those of Al and Ga do strongly. Plane-wave PAW DFT on slabs in the DFT code, with no zero-point terms. A learned potential proposed the structures, r²SCAN+rVV10 converged them, and any other method is a single point on those. This sort missed our check against the temperatures at which chlorosilanes begin to exchange Cl for F on fluoride powders, which tests only an order. Over 14 cases, the path's highest point over the free reagent in r²SCAN+rVV10 put 16 of 22 like pairs (73%) in the measured order, where the mark was 75% and chance gives 50%. No other reagent or sort of surface was tested. Si(CH₃)₄, which doesn't react, lay above SiCl₄ on 5 of the 5 fluorides that have both values, where the mark was 5 of 6. No single step's measured barrier was found. RPBE has no dispersion term, so can put a state that dispersion binds, as it does a large adsorbed molecule, far too high. The methods' agreement is therefore also counted without it. A search with twice the effort and another seed led DFT to a highest saddle or a product over 0.1 eV lower in 8 of 28 repeated cases (by up to 1.19 eV), and to another sort of outcome in 3. On bare oxides alone, it found a lower one in 4 of 7. "], "members": [{"member": "0", "note": "F* + AlCl(CH₃)₂ → CH₃* + AlFCl(CH₃). The gas is bound as an adduct, by its Al to the surface's F. It's on the prepared surface, which can rebuild to a lower form. Its own record lists a doubt.", "r²SCAN+rVV10": -1.47, "HSE06-D3(BJ)": -1.58, "rev-vdW-DF2": -1.16, "RPBE": 0.01, "ωB97M-V": -1.49}, {"member": "1", "note": "F* + AlCl(CH₃)₂ → CH₃* + AlFCl(CH₃). The gas is bound as an adduct, by its Al to the surface's F. Its own record lists a doubt.", "r²SCAN+rVV10": -1.52, "HSE06-D3(BJ)": -1.66, "rev-vdW-DF2": -1.22, "RPBE": -0.03, "ωB97M-V": -1.54}, {"member": "2", "note": "F* + AlCl(CH₃)₂ → CH₃* + AlFCl(CH₃). The gas is bound as an adduct, by its Al to the surface's F. The forms with several ligands are from one search alone. Its own record lists a doubt.", "r²SCAN+rVV10": -1.42, "HSE06-D3(BJ)": -1.48, "rev-vdW-DF2": -1.12, "RPBE": 0.06, "ωB97M-V": -1.48}], "agreement": {"margin": 0.03, "all methods but RPBE": {"on_each_member's_sign": {"agree": 3, "disagree": 0}, "on_each_pair's_order": {"agree": 2, "disagree": 0, "too_close_to_tell": 1}}, "all methods": {"on_each_member's_sign": {"agree": 0, "disagree": 1, "too_close_to_tell": 2}, "on_each_pair's_order": {"agree": 2, "disagree": 0, "too_close_to_tell": 1}}, "HSE06-D3(BJ) against r²SCAN+rVV10": {"on_each_member's_sign": {"agree": 3, "disagree": 0}, "on_each_pair's_order": {"agree": 3, "disagree": 0}, "mean_difference": -0.103, "mean_absolute_difference_as_percent_of_the_mean_size": 7.0, "mean_absolute_difference_in_changes_between_members_as_percent_of_their_mean_size": 80.0}, "rev-vdW-DF2 against r²SCAN+rVV10": {"on_each_member's_sign": {"agree": 3, "disagree": 0}, "on_each_pair's_order": {"agree": 3, "disagree": 0}, "mean_difference": 0.303, "mean_absolute_difference_as_percent_of_the_mean_size": 20.6, "mean_absolute_difference_in_changes_between_members_as_percent_of_their_mean_size": 10.0}, "ωB97M-V against r²SCAN+rVV10": {"on_each_member's_sign": {"agree": 3, "disagree": 0}, "on_each_pair's_order": {"agree": 2, "disagree": 0, "too_close_to_tell": 1}, "mean_difference": -0.0333, "mean_absolute_difference_as_percent_of_the_mean_size": 2.3, "mean_absolute_difference_in_changes_between_members_as_percent_of_their_mean_size": 40.0}, "RPBE against r²SCAN+rVV10": {"on_each_member's_sign": {"agree": 0, "disagree": 1, "too_close_to_tell": 2}, "on_each_pair's_order": {"agree": 3, "disagree": 0}, "mean_difference": 1.48, "mean_absolute_difference_as_percent_of_the_mean_size": 100.9, "mean_absolute_difference_in_changes_between_members_as_percent_of_their_mean_size": 10.0}}}, {"quantity": "the reaction energy, in eV", "methods_and_checks": ["A model of a step in thermal atomic layer etching. Materials and reagents are varied systematically, so this pair needn't be a known or workable etch. A star marks what is bound to the surface. Each gas is the one written molecule, though some would condense or form dimers, as those of Al and Ga do strongly. Plane-wave PAW DFT on slabs in the DFT code, with no zero-point terms. A learned potential proposed the structures, r²SCAN+rVV10 converged them, and any other method is a single point on those. This sort missed our check against the temperatures at which chlorosilanes begin to exchange Cl for F on fluoride powders, which tests only an order. Over 14 cases, the path's highest point over the free reagent in r²SCAN+rVV10 put 16 of 22 like pairs (73%) in the measured order, where the mark was 75% and chance gives 50%. No other reagent or sort of surface was tested. Si(CH₃)₄, which doesn't react, lay above SiCl₄ on 5 of the 5 fluorides that have both values, where the mark was 5 of 6. No single step's measured barrier was found. RPBE has no dispersion term, so can put a state that dispersion binds, as it does a large adsorbed molecule, far too high. The methods' agreement is therefore also counted without it. A search with twice the effort and another seed led DFT to a highest saddle or a product over 0.1 eV lower in 8 of 28 repeated cases (by up to 1.19 eV), and to another sort of outcome in 3. On bare oxides alone, it found a lower one in 4 of 7. "], "members": [{"member": "0", "note": "F* + AlCl(CH₃)₂ → CH₃* + AlFCl(CH₃). It's on the prepared surface, which can rebuild to a lower form. Its own record lists a doubt.", "r²SCAN+rVV10": 0.4, "HSE06-D3(BJ)": 0.31, "rev-vdW-DF2": 0.39, "RPBE": 0.49, "ωB97M-V": 0.38}, {"member": "1", "note": "F* + AlCl(CH₃)₂ → CH₃* + AlFCl(CH₃). The forms with several ligands are from one search alone. The surface after is in the lowest form that was found with the ligand on that atom, and not the path's own. r²SCAN+rVV10 chose that product, and in RPBE the path's own is lower. Its own record lists a doubt.", "r²SCAN+rVV10": 0.82, "rev-vdW-DF2": 0.75, "RPBE": 0.94, "HSE06-D3(BJ)": 0.66, "ωB97M-V": 0.82}, {"member": "2", "note": "No reliable value was found."}], "agreement": {"margin": 0.03, "all methods but RPBE": {"on_each_member's_sign": {"agree": 2, "disagree": 0}, "on_each_pair's_order": {"agree": 1, "disagree": 0}}, "all methods": {"on_each_member's_sign": {"agree": 2, "disagree": 0}, "on_each_pair's_order": {"agree": 1, "disagree": 0}}, "HSE06-D3(BJ) against r²SCAN+rVV10": {"on_each_member's_sign": {"agree": 2, "disagree": 0}, "on_each_pair's_order": {"agree": 1, "disagree": 0}, "mean_difference": -0.125, "mean_absolute_difference_as_percent_of_the_mean_size": 20.5, "mean_absolute_difference_in_changes_between_members_as_percent_of_their_mean_size": 16.7}, "rev-vdW-DF2 against r²SCAN+rVV10": {"on_each_member's_sign": {"agree": 2, "disagree": 0}, "on_each_pair's_order": {"agree": 1, "disagree": 0}, "mean_difference": -0.04, "mean_absolute_difference_as_percent_of_the_mean_size": 6.6, "mean_absolute_difference_in_changes_between_members_as_percent_of_their_mean_size": 14.3}, "ωB97M-V against r²SCAN+rVV10": {"on_each_member's_sign": {"agree": 2, "disagree": 0}, "on_each_pair's_order": {"agree": 1, "disagree": 0}, "mean_difference": -0.01, "mean_absolute_difference_as_percent_of_the_mean_size": 1.6, "mean_absolute_difference_in_changes_between_members_as_percent_of_their_mean_size": 4.8}, "RPBE against r²SCAN+rVV10": {"on_each_member's_sign": {"agree": 2, "disagree": 0}, "on_each_pair's_order": {"agree": 1, "disagree": 0}, "mean_difference": 0.105, "mean_absolute_difference_as_percent_of_the_mean_size": 17.2, "mean_absolute_difference_in_changes_between_members_as_percent_of_their_mean_size": 7.1}}}]}